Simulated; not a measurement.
{"formula": "Ca6PdSi2", "space_group": "P-62m", "property": "plasma frequency and Fermi velocity", "method": {"name": "r²SCAN", "program": "The DFT code and BoltzTraP2 26.3.1", "known_error": "In our tests on 28 metals, its plasma frequencies missed the measured ones by 13% in the median and were mostly too high, most of all in the magnets Fe and FeSn, at 1.7 and 2.6 times the measured."}, "notes": ["BoltzTraP2 interpolated the bands from 1620 irreducible k-points. The sums over the Fermi surface are at 300 K, without spin–orbit coupling. The plasma frequency is Drude's, unscreened. All electrons are taken to have one mean free path λ, which isn't calculated. Correlations that make electrons heavier are left out.", "These are the figures of the magnetic order that is given, and can change much with that order.", "The remaining notes are on the crystal's structure and ground state.", "r²SCAN can give a metal moments that are too large, or that the real one lacks, and can choose the wrong order."], "caution": "The crystal's structure or ground state is in some doubt; see the notes after the results.", "values": {"plasma_frequency_eV": 1.49, "rms_fermi_velocity_1e5_m_per_s": 1.65, "resistivity_times_mean_free_path_1e-16_ohm_m2": 42.9, "lowest_plasma_frequency_eV": 1.17, "highest_plasma_frequency_eV": 1.98, "resistivity_times_mean_free_path_along_best_axis_1e-16_ohm_m2": 34.0, "resistivity_times_mean_free_path_along_worst_axis_1e-16_ohm_m2": 49.4, "spin_polarisation_of_current_percent": 21}, "structure": {"cell": {"a": 7.943, "c": 4.533}, "sites": [["Ca", "3f", 0.4191, 0, 0], ["Ca", "3g", 0.7423, 0, 0.5], ["Pd", "1a", 0, 0, 0], ["Si", "2d", "1/3", "2/3", 0.5]], "relaxed_in": "r²SCAN", "starting_structure": "a calculated one from the Open Quantum Materials Database"}, "ground_state": {"method": "r²SCAN", "program": "dft", "energy_above_hull_meV_per_atom": 105, "magnetic_order": "ferromagnetic", "kind_of_order_is_decided_in_this_method": false}, "notes_on_the_results": {"notes": ["The plasma frequency is 1.17 eV in the ab plane and 1.98 along c, with a root mean square of 1.49.", "The resistivity times λ is 49.4 × 10⁻¹⁶ Ω m² in the ab plane and 34.0 along c, with a harmonic mean of 42.9.", "The mean plasma frequency is 1.16 eV for the majority spin and 0.94 eV for the minority spin, which add in squares. In these sums the two spins have 0.40 and 0.46 states per eV and atom, with root-mean-square velocities of 1.89 and 1.42 × 10⁵ m/s. With one relaxation time, the current's spin polarisation is 21%, in favour of the majority spin.", "The remaining notes are on the crystal's structure and ground state.", "The magnetic order is undecided, since the lowest states are too close to rank with confidence."]}, "run_times": {"this_property": ["r²SCAN single point with band energies, 13 runs (18 atoms, 294 k-points, spin-polarised): from 43 s (bands at 21 k-points) to 4.7 min (bands at 320 k-points) on 16 vCPUs, summing to 34 min.", "BoltzTraP2, band interpolation and Boltzmann transport, 6 runs (18 atoms, 15 bands): from 2 s (21 irreducible k-points) to 32 s (1,620 irreducible k-points) on 4 vCPUs, summing to 52 s.", "Together these used 9.2 vCPU-hours."]}}